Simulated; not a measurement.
{"formula": "BiGaF6", "space_group": "R-3", "property": "spin–orbit splittings at the band edges", "method": {"name": "r²SCAN with spin–orbit coupling", "program": "dft", "known_error": "In our tests on 11 semiconductors with no atom heavier than tellurium, r²SCAN's split-off energies were typically 5% under the measured ones (in Carrier and Wei, arXiv:cond-mat/0403409), while its gaps are usually too narrow, and its spin splittings have had only one test against measurement (Sakano et al., arXiv:1205.3005)."}, "notes": ["The bands, and so the gap, were made self-consistent with spin–orbit coupling, with no atom moved.", "The crystal has an inversion, which with time reversal keeps every level twofold, so no band's spins are split.", "Coordinates of k are in the reciprocal axes of the conventional cell.", "The remaining notes are on the crystal's structure and ground state.", "Without spin–orbit coupling, the gap in r²SCAN of a compound of Pb, Bi or Po can be far wider than the real one, as it is in PbTe and Bi₂Te₃.", "With spin–orbit coupling a gap in r²SCAN is usually too narrow, so it needn't be nearer the real one than the gap without."], "values": {"r²SCAN_gap_without_the_coupling_eV": 5.48, "r²SCAN_gap_with_the_coupling_eV": 4.74, "valence_top_at": "zone-boundary point k = (0, 0.5, 1)", "conduction_bottom_at": "zone-boundary point k = (0.5, 0, 0.5)", "valence_spin_splitting_meV": 0, "valence_spin_splitting_coefficient_α_eV_Å": 0, "conduction_spin_splitting_meV": 0, "conduction_spin_splitting_coefficient_α_eV_Å": 0}, "structure": {"cell": {"a": 5.265, "c": 14.529}, "sites": [["Bi", "3a", 0, 0, 0], ["Ga", "3b", 0, 0, 0.5], ["F", "18f", 0.0048, 0.2946, 0.5758]], "relaxed_in": "r²SCAN", "starting_structure": "a calculated one from the Alexandria database"}, "ground_state": {"method": "r²SCAN", "program": "dft", "energy_above_hull_meV_per_atom": 40, "magnetic_order": "none"}, "notes_on_the_results": {"notes": ["Without the coupling, neither edge is a threefold level that lies clear of the other bands, so no split-off energy is given."]}, "run_times": {"this_property": ["r²SCAN+SOC single point with band energies (8 atoms, 98 k-points, with a search for the band edges over many further k-points): 7 s on 16 vCPUs (AMD EPYC)."]}}